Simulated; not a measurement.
{"formula": "Pa2F9", "space_group": "I-43m", "property": "electric field gradients and quadrupole couplings", "method": {"name": "r²SCAN", "program": "dft", "known_error": "In our tests on 74 crystals, none a known magnet or with a U, 83 quadrupole couplings lay typically 10% from the measured ones, but small ones can be far off, and in four salts with nearly degenerate d orbitals Fe's Mössbauer splittings were mostly 1.6 to 3 times too large."}, "notes": ["The gradients are for atoms at rest. Vzz is the tensor's principal value of largest size. A site's number counts its element's sites in the structure's order.", "Spin–orbit coupling is left out, which can move the gradients at and beside Pa. In our tests it moved some heavy elements' by next to nothing, and Bi's in Bi₂Se₃ by over half.", "The gradients are those of the magnetic state, whose order, uneven filling of the orbitals or slight distortion can give a site a gradient or an asymmetry that the structure's symmetry forbids. Where it makes a site's atoms differ, the largest is given.", "The remaining notes are on the crystal's structure and ground state.", "Few compounds of Pa have been made, so a missing competing phase is likelier than usual.", "A partly filled 5f shell has several states in r²SCAN, and a calculation can end in one that is up to 0.1 eV per atom above the lowest, with another gap and another ranking of the magnetic orders.", "r²SCAN can give a metal moments that are too large, or that the real one lacks, and can choose the wrong order."], "caution": "The crystal's structure or ground state is in some doubt; see the notes after the results.", "values": {"sites": {"Pa": {"Vzz_1e21_V_per_m2": null}, "F1": {"Vzz_1e21_V_per_m2": 7.69, "asymmetry": 0.4, "Vzz_axis": "along ⟨110⟩ (towards a neighbouring Pa)"}, "F2": {"Vzz_1e21_V_per_m2": 7.16, "asymmetry": 0.27, "Vzz_axis": "towards a neighbouring Pa"}}}, "structure": {"cell": {"a": 8.516}, "sites": [["Pa", "8c", 0.1877, 0.1877, 0.1877], ["F", "12e", 0.2266, 0, 0], ["F", "24g", 0.2076, 0.2076, 0.4436]], "relaxed_in": "r²SCAN", "starting_structure": "a guess, made by putting other elements into another crystal's structure, and relaxing or resizing it with learned potentials"}, "ground_state": {"method": "r²SCAN", "program": "dft", "energy_above_hull_meV_per_atom": 0, "magnetic_order": "antiferromagnetic"}, "notes_on_the_results": {"notes": ["In 10²¹ V/m², Vzz comes out as −12.6 (asymmetry 0.05) at Pa. That isn't given as a value, since the f shell may be partly filled, and this calculation can't be relied on for which of its orbitals are filled.", "By Löwdin's projections, F1's p orbital along the axis of Vzz holds 1.76 electrons, and the two across it 1.87 each on average; F2's p orbital along the axis of Vzz holds 1.76 electrons, and the two across it 1.86 each on average. These counts move charge from anions to cations, so they compare only between sites with like neighbours, and to about 0.03 electron. In our tests an imbalance of under 0.2 electron followed the gradient poorly.", "The remaining notes are on the crystal's structure and ground state.", "The ground state's moments on protactinium are the spins alone, without the orbital moments that spin–orbit coupling brings. The real moments on protactinium, and their order, may be quite different, or they may vanish.", "The ground state's Fermi level lies about 0.2 eV above a gap of about 4.4 eV, with 4 electrons between them for every 44 atoms. r²SCAN puts the filled 5f levels of protactinium too high and the empty ones too low, which can close a gap. Such salts are usually insulators, so the real crystal may well have a gap."]}, "run_times": {"this_property": ["r²SCAN single point with electric field gradients, 2 runs (44 atoms, spin-polarised): 1.9 min (96 k-points) and 17 min (200 k-points) on 16 vCPUs.", "r²SCAN single point (44 atoms, 128 k-points, spin-polarised): 13 min on 16 vCPUs (Intel Xeon).", "Together these used 8.3 vCPU-hours."]}}